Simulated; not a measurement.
{"material": "amorphous SiO₂/largely crystalline HfO₂ with an oxide layer of 50% Ac and 50% Tl, at 3.6×10¹⁴ cations/cm²", "family": "thinner and thicker dipole layers between amorphous silica and largely crystalline hafnia", "design": {"dopant": "Ac", "codopant": "Tl", "share": 50, "cations": 4}, "added_cations_1e14_per_cm2": {"Ac": 1.81, "Tl": 1.81}, "method": "Learned potentials made this structure. NEP89 quenched the two films, and PET-MAD relaxed them, and then, with every mass set to 25 u, melted the middle of the stack at 5000 K, held it at 3200 K for 4.5 ps, cooled it to 1400 K in 9 ps and then to 100 K, and relaxed it. r²SCAN at 500 eV (PAW, Γ point, dipole correction) then relaxed it for up to 12 steps, towards 0.12 eV/Å. Atoms tagged 0 stayed where the potentials put them, and those tagged 2 moved as one body. The undoped stacks' and crystalline oxides' values were calculated beforehand in the DFT code, with the same PAW files. A threshold shift is the vacuum step of a blank, which is the same stack with a layer of HfO₂, less this stack's. The blank's layer has as many cations as this one. What HSE06 adds to the blank is taken from a blank with eight. No cell was tested for whether bonds still join the silica to the hafnia.", "check_against_measurements": "At this dose the method failed its check. With La, Al and Y, mean shifts from the blank were 0.165 V off, where predicting no shift gives 0.166, though the three came out in the measured order. From the stack with no layer, which wasn't the check's zero, they were 0.05 V off. The measured values were interpolated or scaled from other doses, and the other elements and quantities are unchecked at this one. No measured shift was compared for Ac. No measured shift was compared for Tl.", "limits": "There is no silicon channel, gate metal or fixed charge, and the layer was put at the interface by hand. The potentials have no explicit long-range electrostatics. PET-MAD's energies favour large dipoles more than r²SCAN's do, so it probably exaggerates differences between layers. The slab's free faces can set its gap. The melt's height is fixed by an assumed volume for each oxide, which the added thickness mostly repeats.", "note": "This is one small glass. Its step scatters from glass to glass by 0.6 to 1.2 V, depending on the layer, so only the mean of many is a prediction. A state's shares are as the DFT code divides it among the atoms, and another division would give other shares.", "zero_of_the_shifts": "The blank only adds HfO₂ to HfO₂, which should shift nothing, yet its vacuum step lies 0.21 ± 0.05 V from that of the stack with no layer, for an unknown cause. So the zero of these shifts is unsure by about that much, and those from the blank were mostly more negative than the measured ones.", "threshold_shift_of_all_cells_V": {"mean": -0.551, "standard_error": 0.073, "cells": 127, "mean_from_the_stack_with_no_layer": -0.332}, "r2SCAN": {"vacuum_step_hafnia_less_silica_eV": -0.521, "slab_gap_eV": 3.079, "highest_filled_state_shares": {"O": 0.91, "Si": 0.0, "Hf": 0.04, "Tl": 0.0, "Ac": 0.04}, "lowest_empty_state_shares": {"O": 0.43, "Si": 0.4, "Hf": 0.0, "Tl": 0.17, "Ac": 0.0}, "threshold_shift_V": -1.954, "largest_force_left_eV_per_angstrom": 0.11, "dopants": {"Ac": {"effective_coordination_number": 5.4, "oxygen_bond_angstrom": 2.501, "share_of_its_oxygens_on_Si": 0.36, "share_of_its_oxygens_on_Hf": 0.73}, "Tl": {"effective_coordination_number": 4.63, "oxygen_bond_angstrom": 2.831, "share_of_its_oxygens_on_Si": 0.83, "share_of_its_oxygens_on_Hf": 0.42}}, "Si_O_Si_bridges": 43, "oxygens_on_one_Si": 10, "O_O_bonds": 0}, "structure_from_the_learned_potentials": {"cell_angstrom": [10.5, 10.5, 28.0], "elements": "O O O O O O Si Si Si O O O Si O Si Si Si Si O O O O O Si O O O Si O O Si O O O Si O O O Si O O Si O O O O O Si Si O Si O O O O O Si O O Si O Si O Si Si Si O O Si O O O O Hf Hf O Hf Hf O O Hf O O O Hf O O O O O O O Hf O Hf O O O O O Hf Hf O O O Hf Hf Hf O Hf O Hf O O O Hf O Hf O O O O O Hf O O O O O Hf O O Hf O Hf O O O Hf O O Hf Hf O O O Tl O Ac Tl O Ac", "tags": "11001100000011010001100001110101101101101100000100001011100001010101011112222112122221212122212121222122211211112112121221211112221211111111221211111111", "positions_angstrom": [[8.981, 6.322, 12.699], [3.151, 5.263, 10.573], [2.245, 6.961, 5.945], [9.739, 0.756, 5.159], [5.4, 0.712, 13.012], [7.757, 10.235, 9.54], [4.377, 3.445, 6.727], [8.325, 4.834, 6.507], [2.793, 5.748, 6.874], [3.972, 4.904, 6.094], [1.731, 2.239, 8.797], [9.006, 8.667, 5.486], [5.939, 9.99, 12.12], [6.817, 2.68, 14.166], [6.05, 4.673, 8.735], [8.33, 0.406, 10.952], [5.438, 9.182, 6.563], [8.047, 7.608, 6.284], [8.058, 1.578, 6.93], [0.881, 5.62, 11.846], [3.711, 7.803, 10.574], [2.16, 9.079, 7.696], [0.265, 2.458, 6.735], [9.608, 6.411, 8.518], [4.755, 3.789, 8.287], [7.19, 3.943, 9.667], [5.279, 8.562, 12.541], [5.591, 1.625, 14.361], [3.973, 8.956, 5.888], [9.296, 3.999, 11.336], [6.451, 1.424, 6.807], [7.669, 1.893, 11.052], [2.822, 4.101, 12.959], [10.213, 9.863, 7.366], [9.763, 5.566, 11.566], [9.582, 2.388, 9.254], [1.187, 9.284, 5.288], [5.478, 5.967, 9.522], [0.558, 4.455, 15.712], [9.506, 5.06, 7.62], [9.468, 6.207, 10.084], [2.464, 5.38, 12.072], [5.422, 9.258, 8.206], [1.712, 4.614, 7.345], [3.032, 2.526, 6.613], [6.487, 8.022, 6.157], [5.645, 2.652, 6.095], [3.906, 6.432, 9.703], [9.346, 2.083, 6.069], [3.34, 6.514, 8.186], [2.411, 8.58, 6.16], [6.914, 4.845, 7.354], [7.59, 9.982, 12.097], [8.411, 7.38, 7.892], [0.8, 10.198, 9.426], [9.944, 0.731, 11.021], [0.287, 1.264, 9.565], [0.404, 7.352, 8.289], [8.251, 6.157, 5.57], [1.647, 2.975, 7.368], [6.047, 0.08, 6.004], [3.697, 8.108, 12.219], [5.942, 1.275, 8.34], [8.444, 3.108, 10.293], [10.173, 9.781, 5.745], [6.149, 10.365, 9.163], [8.738, 3.546, 5.586], [5.402, 10.357, 10.604], [0.667, 8.96, 8.31], [3.865, 9.182, 17.01], [2.738, 9.064, 13.056], [9.565, 4.423, 15.068], [3.243, 6.629, 12.817], [2.065, 4.431, 21.309], [9.062, 4.425, 21.315], [0.313, 0.29, 21.017], [0.318, 7.015, 22.41], [9.304, 0.109, 16.456], [5.583, 4.23, 19.112], [7.316, 5.54, 21.03], [5.469, 0.132, 17.431], [7.316, 0.291, 21.024], [5.567, 5.871, 22.841], [0.297, 3.012, 20.826], [3.814, 1.762, 22.41], [5.488, 9.363, 19.132], [2.063, 0.622, 22.827], [1.517, 3.141, 15.611], [5.562, 3.059, 22.795], [5.242, 6.837, 18.609], [2.073, 8.315, 22.773], [3.832, 8.264, 20.822], [0.309, 1.763, 22.409], [5.954, 0.634, 15.578], [3.823, 7.017, 22.41], [7.554, 9.694, 17.571], [9.069, 8.312, 22.787], [4.452, 5.831, 15.457], [2.069, 5.875, 22.833], [2.056, 3.062, 22.776], [5.568, 9.677, 21.306], [1.957, 0.32, 17.723], [9.065, 0.617, 22.835], [3.817, 0.291, 21.015], [5.573, 8.313, 22.785], [7.26, 3.058, 18.651], [8.198, 2.971, 15.507], [5.568, 4.426, 21.318], [4.248, 2.476, 14.541], [5.474, 5.441, 17.151], [2.09, 4.265, 19.228], [3.302, 4.155, 15.044], [5.559, 0.616, 22.833], [8.071, 1.844, 17.215], [0.257, 4.649, 17.34], [7.312, 1.763, 22.417], [9.451, 1.512, 15.066], [9.064, 9.676, 21.308], [6.958, 6.909, 16.789], [9.071, 5.869, 22.839], [3.822, 3.012, 20.829], [9.022, 7.342, 18.8], [3.82, 5.539, 21.025], [3.839, 2.837, 18.693], [1.613, 5.541, 15.106], [2.111, 1.816, 19.111], [2.15, 7.096, 17.931], [9.055, 3.06, 22.793], [7.31, 3.01, 20.832], [2.066, 9.681, 21.302], [9.075, 3.878, 19.205], [0.314, 5.538, 21.024], [7.153, 7.967, 18.51], [8.903, 9.304, 15.079], [0.488, 3.061, 18.771], [2.182, 9.528, 19.19], [7.042, 4.154, 16.876], [0.084, 1.272, 17.83], [3.68, 8.12, 18.737], [5.708, 1.69, 18.709], [0.312, 8.262, 20.824], [7.32, 7.017, 22.417], [0.212, 6.59, 18.088], [7.322, 8.261, 20.827], [3.704, 1.238, 17.299], [3.942, 3.974, 17.048], [1.112, 1.15, 13.792], [10.405, 7.181, 16.309], [2.229, 7.931, 15.308], [4.019, 2.472, 11.174], [0.902, 9.925, 16.227], [8.419, 7.166, 14.826]]}, "structure_after_r2SCAN": {"cell_angstrom": [10.5, 10.5, 28.0], "elements": "O O O O O O Si Si Si O O O Si O Si Si Si Si O O O O O Si O O O Si O O Si O O O Si O O O Si O O Si O O O O O Si Si O Si O O O O O Si O O Si O Si O Si Si Si O O Si O O O O Hf Hf O Hf Hf O O Hf O O O Hf O O O O O O O Hf O Hf O O O O O Hf Hf O O O Hf Hf Hf O Hf O Hf O O O Hf O Hf O O O O O Hf O O O O O Hf O O Hf O Hf O O O Hf O O Hf Hf O O O Tl O Ac Tl O Ac", "tags": "11001100000011010001100001110101101101101100000100001011100001010101011112222112122221212122212121222122211211112112121221211112221211111111221211111111", "positions_angstrom": [[9.039, 6.261, 12.644], [3.205, 5.215, 10.529], [2.245, 6.961, 5.945], [9.739, 0.756, 5.159], [5.384, 0.602, 12.96], [7.774, 10.23, 9.493], [4.377, 3.445, 6.727], [8.325, 4.834, 6.507], [2.793, 5.748, 6.874], [3.972, 4.904, 6.094], [1.731, 2.239, 8.797], [9.006, 8.667, 5.486], [5.959, 9.907, 12.068], [6.832, 2.563, 14.069], [6.05, 4.673, 8.735], [8.335, 0.388, 10.92], [5.438, 9.182, 6.563], [8.047, 7.608, 6.284], [8.058, 1.578, 6.93], [0.931, 5.505, 11.78], [3.702, 7.784, 10.524], [2.16, 9.079, 7.696], [0.265, 2.458, 6.735], [9.608, 6.411, 8.518], [4.755, 3.789, 8.287], [7.191, 3.935, 9.655], [5.318, 8.464, 12.451], [5.609, 1.513, 14.299], [3.973, 8.956, 5.888], [9.328, 3.937, 11.291], [6.451, 1.424, 6.807], [7.661, 1.868, 11.008], [2.9, 4.027, 12.891], [10.213, 9.863, 7.366], [9.815, 5.491, 11.528], [9.578, 2.368, 9.212], [1.187, 9.284, 5.288], [5.505, 5.986, 9.495], [0.586, 4.316, 15.622], [9.506, 5.06, 7.62], [9.5, 6.168, 10.068], [2.514, 5.309, 12.024], [5.422, 9.258, 8.206], [1.712, 4.614, 7.345], [3.032, 2.526, 6.613], [6.487, 8.022, 6.157], [5.645, 2.652, 6.095], [3.926, 6.412, 9.686], [9.346, 2.083, 6.069], [3.34, 6.514, 8.186], [2.411, 8.58, 6.16], [6.914, 4.845, 7.354], [7.605, 9.946, 12.043], [8.411, 7.38, 7.892], [0.805, 10.196, 9.413], [9.942, 0.731, 10.992], [0.286, 1.262, 9.554], [0.404, 7.352, 8.289], [8.251, 6.157, 5.57], [1.647, 2.975, 7.368], [6.047, 0.08, 6.004], [3.714, 8.065, 12.162], [5.942, 1.275, 8.34], [8.44, 3.081, 10.259], [10.173, 9.781, 5.745], [6.163, 10.361, 9.148], [8.738, 3.546, 5.586], [5.414, 10.316, 10.572], [0.667, 8.96, 8.31], [3.912, 9.026, 16.904], [2.771, 9.038, 12.977], [9.601, 4.283, 14.961], [3.257, 6.584, 12.76], [2.099, 4.251, 21.197], [9.096, 4.245, 21.203], [0.347, 0.109, 20.906], [0.352, 6.834, 22.298], [9.338, -0.035, 16.323], [5.627, 4.07, 19.004], [7.35, 5.36, 20.918], [5.501, -0.027, 17.336], [7.35, 0.111, 20.912], [5.601, 5.691, 22.73], [0.331, 2.831, 20.714], [3.848, 1.581, 22.298], [5.522, 9.21, 19.029], [2.097, 0.441, 22.715], [1.534, 2.992, 15.552], [5.596, 2.879, 22.683], [5.256, 6.678, 18.53], [2.107, 8.134, 22.662], [3.866, 8.083, 20.71], [0.343, 1.583, 22.297], [6.002, 0.506, 15.49], [3.857, 6.836, 22.298], [7.579, 9.541, 17.456], [9.103, 8.132, 22.675], [4.504, 5.671, 15.366], [2.103, 5.694, 22.721], [2.09, 2.881, 22.664], [5.602, 9.496, 21.194], [1.982, 0.179, 17.63], [9.099, 0.436, 22.723], [3.851, 0.111, 20.904], [5.607, 8.133, 22.673], [7.301, 2.9, 18.53], [8.232, 2.836, 15.397], [5.602, 4.245, 21.206], [4.26, 2.347, 14.475], [5.516, 5.288, 17.083], [2.104, 4.109, 19.115], [3.333, 4.029, 14.999], [5.593, 0.436, 22.721], [8.123, 1.703, 17.102], [0.264, 4.51, 17.239], [7.346, 1.582, 22.305], [9.472, 1.38, 14.936], [9.098, 9.495, 21.196], [6.993, 6.734, 16.75], [9.105, 5.689, 22.727], [3.856, 2.832, 20.717], [9.074, 7.26, 18.689], [3.854, 5.358, 20.913], [3.878, 2.666, 18.588], [1.648, 5.39, 15.011], [2.143, 1.667, 19.002], [2.183, 6.946, 17.844], [9.089, 2.879, 22.681], [7.344, 2.829, 20.72], [2.1, 9.5, 21.19], [9.105, 3.734, 19.099], [0.348, 5.357, 20.912], [7.191, 7.827, 18.421], [8.956, 9.18, 14.95], [0.511, 2.903, 18.662], [2.22, 9.376, 19.082], [7.072, 3.997, 16.765], [0.106, 1.104, 17.755], [3.714, 7.965, 18.628], [5.749, 1.535, 18.592], [0.346, 8.082, 20.712], [7.354, 6.836, 22.305], [0.253, 6.436, 18.015], [7.356, 8.081, 20.715], [3.74, 1.082, 17.202], [3.963, 3.834, 16.973], [1.14, 1.059, 13.707], [10.472, 7.039, 16.244], [2.245, 7.814, 15.246], [3.944, 2.326, 11.22], [0.942, 9.823, 16.099], [8.455, 6.996, 14.802]]}, "run_times": ["melt and quench of 2 cells with the learned potential PET-MAD, 64 runs (152 atoms): 2,760 to 8,044 s each on 4 vCPUs (AMD EPYC).", "r²SCAN relaxation, 127 runs (152 atoms): 263 to 1,882 s each on 16 vCPUs (AMD EPYC, Intel Xeon).", "HSE06 single point, 4 runs (152 atoms): 665 to 1,235 s each on 16 vCPUs (AMD EPYC, Intel Xeon)."]}